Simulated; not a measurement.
{"formula": "Fr2RaAm2O7", "space_group": "I4/mmm", "property": "band gap", "method": {"name": "HSE06, without phonons or spin–orbit coupling", "program": "our DFT code", "known_error": "We have no test on such magnets, and in our tests on four magnetic dioxides of actinides HSE06 missed the measured gap by 0.3 eV on average."}, "notes": ["Whether the gap is direct is judged in the zone of the magnetic cell, which is twice as large as the crystal's primitive cell and folds its bands.", "With americium this gap may depend on the code: in our one test, of its diiodide, VASP's was 0.4 eV narrower than our DFT code's.", "Spin–orbit coupling, which is left out, splits a partly filled f shell, and may change this gap markedly.", "The remaining notes are on the crystal's structure and ground state.", "Nearly all the compounds of Am, Fr and Ra from which the hull is built are copies of like elements' compounds, so a missing competing phase is likelier than usual.", "A partly filled 5f shell has several states in r²SCAN, and a calculation can end in one that is up to 0.1 eV per atom above the lowest, with another gap and another ranking of the magnetic orders. In our tests against measurement, r²SCAN bound trivalent americium too weakly, by about 0.8 eV for each Am atom, and tetravalent by 0.4. So it can make americium divalent where it really isn't.", "The ground state's moments on americium are the spins alone, without the orbital moments that spin–orbit coupling brings. In trivalent americium, the usual kind, the orbital moment cancels the spin, so americium may really have no moment.", "r²SCAN puts the filled 5f levels of americium too high and the empty ones too low, so the real gap may be much wider than r²SCAN's, as it was by 1.5 to 2 eV in our tests of three dioxides.", "r²SCAN can choose the wrong magnetic order, or give one to a crystal that really has none."], "caution": "The crystal's structure or ground state is in some doubt; see the notes after the results.", "values": {"band_gap_eV": 2.73, "gap_type": "direct", "least_direct_gap_eV": 2.73, "band_gap_with_spin_orbit_eV": null}, "structure": {"cell": {"a": 4.387, "c": 24.188}, "sites": [["Fr", "4e", 0, 0, 0.1907], ["Ra", "2a", 0, 0, 0], ["Am", "4e", 0, 0, 0.4106], ["O", "2b", 0, 0, 0.5], ["O", "4e", 0, 0, 0.3297], ["O", "8g", 0, 0.5, 0.0839]], "relaxed_in": "r²SCAN", "starting_structure": "a guess, made by putting other elements into another crystal's structure, with its cell estimated from like compounds, by learned potentials and a fit to DFT's volumes"}, "ground_state": {"method": "r²SCAN", "program": "our DFT code", "energy_above_hull_meV_per_atom": 0, "band_gap_eV": 1.14, "band_gap_with_spin_orbit_eV": 0.9, "magnetic_order": "antiferromagnetic"}, "notes_on_the_results": {"notes": ["HSE06 with spin–orbit coupling isn't set up here for magnets. The change that the coupling makes in r²SCAN would leave a gap of 2.49 eV, but what it does to this partly filled shell there needn't hold in HSE06.", "The remaining notes are on the crystal's structure and ground state.", "The ground state's band edges weren't searched for again with spin–orbit coupling, so its gap with that may be too wide."]}, "run_times": {"this_property": ["Our DFT code, HSE06 single point with band energies, 2 runs (24 atoms, 15 k-points, spin-polarised): 8.8 min (bands at 1 k-point) and 12 min (bands at 3 k-points) on 32 vCPUs (Intel Xeon).", "Our DFT code, PBEsol+U single point, 2 runs (24 atoms, 9 k-points, spin-polarised): 31 to 44 s each on 4 vCPUs (Intel Xeon).", "Our DFT code, PBEsol+U search for the lowest filling of the orbitals (24 atoms, 9 k-points, spin-polarised, light settings): 31 s on 4 vCPUs (Intel Xeon).", "Our DFT code, HSE06 single point (24 atoms, 15 k-points, spin-polarised): 5.0 min on 32 vCPUs (Intel Xeon).", "Together these used 14 vCPU-hours."]}}